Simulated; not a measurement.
{"material": "amorphous SiO₂/largely crystalline HfO₂ with an oxide layer of 75% Ti and 25% In", "family": "dipole layers between amorphous silica and largely crystalline hafnia", "design": {"dopant": "In", "codopant": "Ti", "share": 75}, "added_cations_1e14_per_cm2": {"In": 1.81, "Ti": 5.44}, "method": "Learned potentials made this structure. NEP89 quenched the two films, and PET-MAD relaxed them, and then, with every mass set to 25 u, melted the middle of the stack at 5000 K, held it at 3200 K for 4.5 ps, cooled it to 1400 K in 9 ps and then to 100 K, and relaxed it. r²SCAN at 500 eV (PAW, Γ point, dipole correction) then relaxed it for up to 12 steps, towards 0.12 eV/Å. Atoms tagged 0 stayed where the potentials put them, and those tagged 2 moved as one body. The undoped stacks' and crystalline oxides' values were calculated beforehand in the DFT code, with the same PAW files. A threshold shift is the vacuum step of a blank, which is the same stack with a layer of HfO₂, less this stack's.", "check_against_measurements": "This method missed its check: for six elements, differences between mean shifts were 0.32 V off, where 0.25 was allowed and predicting no change gives 0.44. That supports a large change's direction, and not its size. The other quantities are unchecked. No measured shift was compared for In. Measured with Ti alone, in other stacks: about +0.25 V for 1 nm of its oxide (Maeng et al., Applied Physics Letters 96, 082905, 2010).", "limits": "There is no silicon channel, gate metal or fixed charge, and the layer was put at the interface by hand. The potentials have no explicit long-range electrostatics. PET-MAD's energies favour large dipoles more than r²SCAN's do, so it probably exaggerates differences between layers. The slab's free faces can set its gap. The melt's height is fixed by an assumed volume for each oxide, which the added thickness mostly repeats.", "note": "This is one small glass. Its step scatters from glass to glass by 0.6 to 1.2 V, depending on the layer, so only the mean of many is a prediction. A state's shares are as the DFT code divides it among the atoms, and another division would give other shares.", "zero_of_the_shifts": "The blank only adds HfO₂ to HfO₂, which should shift nothing, yet its vacuum step lies 0.26 ± 0.05 V from that of the stack with no layer, for an unknown cause. So the zero of these shifts is unsure by about that much, and those from the blank were mostly more negative than the measured ones. This layer's mean shift is negative from the blank and positive from the stack with no layer, so the calculation doesn't show which way it moves a threshold.", "threshold_shift_of_all_cells_V": {"mean": -0.133, "standard_error": 0.06, "cells": 127, "mean_from_the_stack_with_no_layer": 0.128}, "r2SCAN": {"vacuum_step_hafnia_less_silica_eV": -1.69, "slab_gap_eV": 3.6, "highest_filled_state_shares": {"O": 0.95, "Si": 0.01, "Hf": 0.03, "Ti": 0.01, "In": 0.0}, "lowest_empty_state_shares": {"O": 0.21, "Si": 0.0, "Hf": 0.05, "Ti": 0.71, "In": 0.03}, "threshold_shift_V": 0.001, "largest_force_left_eV_per_angstrom": 0.097, "dopants": {"In": {"effective_coordination_number": 5.11, "oxygen_bond_angstrom": 2.192, "share_of_its_oxygens_on_Si": 0.25, "share_of_its_oxygens_on_Hf": 0.75}, "Ti": {"effective_coordination_number": 4.73, "oxygen_bond_angstrom": 1.888, "share_of_its_oxygens_on_Si": 0.26, "share_of_its_oxygens_on_Hf": 0.67}}, "Si_O_Si_bridges": 43, "oxygens_on_one_Si": 10, "O_O_bonds": 0}, "structure_from_the_learned_potentials": {"cell_angstrom": [10.5, 10.5, 29.0], "elements": "O O O O O O O O O Si O O Si Si O Si Si Si O O O O O O O Si O O O O O Si O O O O O O O O O O Si Si Si O Si O O O Si O O O Si Si O O Si Si Si O Si O Si Si O O Si O Si Si O Hf O O O O O O O Hf Hf O O O Hf Hf O Hf O O O Hf Hf O Hf O O O Hf O O O O O O Hf O O O O Hf O O Hf O Hf Hf O O O O Hf O Hf O O O O O Hf O Hf Hf O Hf Hf O Hf O Hf O O O Ti Ti O O O O O O Ti In Ti O O O In O O O O O Ti Ti", "tags": "10010001001010111010110111011000110111100011001000000010111011111011000022212112122111212112221111111212121121222111112212211211122222122122212211111111111111111111111", "positions_angstrom": [[1.196, 0.082, 10.246], [7.977, 2.748, 7.032], [0.426, 9.484, 7.614], [5.477, 7.373, 13.327], [2.584, 2.646, 5.904], [4.185, 0.449, 6.366], [9.515, 9.741, 5.428], [2.182, 2.363, 10.65], [2.039, 4.202, 7.931], [7.746, 1.691, 8.228], [0.951, 8.135, 11.246], [6.371, 1.012, 7.771], [2.358, 1.051, 9.685], [0.568, 9.525, 5.988], [7.419, 5.738, 12.69], [5.358, 5.266, 9.832], [2.081, 2.686, 12.263], [9.56, 9.828, 8.402], [6.134, 2.5, 12.136], [1.297, 8.131, 5.49], [1.138, 9.255, 14.433], [3.818, 0.387, 9.91], [8.597, 4.931, 5.791], [1.476, 4.166, 12.548], [7.567, 2.089, 9.834], [6.174, 5.954, 13.711], [0.085, 3.268, 6.403], [10.429, 8.946, 16.566], [6.028, 6.555, 10.603], [8.351, 9.051, 7.647], [9.152, 0.88, 8.232], [5.559, 10.349, 7.024], [5.233, 4.636, 13.562], [8.538, 6.143, 10.307], [2.138, 6.81, 7.666], [5.166, 8.986, 11.043], [9.532, 9.281, 9.89], [8.687, 2.632, 12.31], [3.634, 2.704, 12.825], [9.245, 4.48, 8.374], [2.243, 1.184, 8.057], [7.773, 6.522, 7.742], [1.118, 4.753, 14.055], [2.311, 7.445, 10.764], [9.147, 3.828, 6.866], [1.614, 5.299, 5.608], [4.951, 3.543, 12.373], [8.038, 7.598, 5.405], [1.598, 0.23, 5.655], [6.657, 4.666, 9.001], [1.607, 3.85, 6.412], [4.051, 5.562, 8.924], [10.165, 6.702, 6.771], [6.602, 9.758, 5.884], [7.487, 1.907, 11.466], [1.216, 6.734, 6.331], [4.265, 9.646, 13.393], [7.87, 8.186, 11.959], [4.368, 9.367, 9.678], [2.69, 1.112, 6.488], [7.484, 6.736, 11.391], [1.871, 6.008, 10.128], [0.221, 9.519, 10.949], [3.087, 8.357, 9.645], [4.548, 8.379, 12.439], [8.066, 5.465, 8.922], [4.747, 4.287, 10.961], [2.787, 0.93, 15.298], [8.619, 6.443, 6.369], [5.19, 9.317, 8.256], [2.451, 5.576, 8.679], [8.099, 9.102, 6.035], [5.567, 3.813, 21.778], [4.097, 7.314, 23.165], [2.801, 2.066, 23.54], [4.196, 5.486, 19.742], [5.244, 9.063, 23.591], [1.785, 0.211, 17.998], [0.702, 6.334, 14.038], [8.096, 3.815, 21.588], [5.016, 1.768, 16.169], [6.683, 5.563, 22.068], [1.433, 2.066, 22.065], [6.894, 2.076, 19.887], [9.874, 3.93, 17.884], [9.953, 7.801, 18.956], [1.434, 9.065, 22.063], [0.265, 5.928, 18.324], [10.495, 2.063, 23.592], [3.078, 0.221, 19.539], [7.218, 9.118, 19.976], [2.802, 9.068, 23.538], [2.8, 5.569, 23.539], [4.097, 0.313, 23.168], [8.429, 3.817, 19.479], [9.302, 5.62, 19.683], [3.032, 3.72, 19.378], [0.023, 1.265, 16.145], [4.893, 6.992, 17.915], [4.471, 8.927, 16.325], [4.733, 10.397, 15.158], [2.847, 7.315, 21.581], [4.218, 9.128, 19.436], [5.242, 5.562, 23.59], [1.704, 2.077, 19.929], [8.051, 5.566, 23.544], [9.459, 2.084, 19.605], [8.659, 10.12, 16.248], [0.317, 3.816, 21.779], [6.815, 5.568, 19.97], [0.318, 7.316, 21.778], [10.495, 9.065, 23.591], [9.348, 7.315, 23.171], [7.748, 8.71, 17.489], [1.652, 5.311, 19.726], [5.867, 2.23, 17.94], [1.809, 7.41, 17.991], [6.221, 7.899, 16.477], [4.096, 3.812, 23.169], [8.097, 0.315, 21.586], [9.769, 10.453, 18.4], [8.053, 2.067, 23.545], [8.098, 7.314, 21.586], [0.417, 1.926, 18.117], [1.678, 9.072, 19.976], [6.684, 2.065, 22.07], [7.256, 6.334, 17.667], [7.41, 0.901, 17.569], [8.814, 0.65, 14.392], [2.847, 0.315, 21.582], [5.569, 0.315, 21.778], [9.35, 0.313, 23.169], [0.318, 0.315, 21.774], [1.432, 5.566, 22.065], [3.306, 7.379, 19.386], [5.244, 2.064, 23.595], [6.685, 9.064, 22.068], [8.123, 0.418, 19.462], [5.571, 7.314, 21.777], [9.347, 3.814, 23.172], [8.052, 9.067, 23.543], [8.036, 7.352, 19.321], [2.844, 3.815, 21.584], [10.494, 5.565, 23.593], [2.385, 4.497, 15.031], [1.133, 0.527, 14.705], [9.064, 2.569, 14.107], [6.701, 9.696, 15.327], [1.228, 1.603, 13.162], [7.451, 0.346, 11.918], [4.541, 3.965, 17.774], [7.071, 3.867, 17.928], [10.325, 3.862, 14.543], [8.388, 9.677, 12.943], [8.388, 4.955, 16.242], [0.699, 9.08, 18.255], [10.026, 10.007, 12.308], [2.006, 3.189, 17.672], [4.266, 1.844, 19.172], [3.254, 2.963, 15.967], [8.946, 8.512, 14.566], [3.292, 7.411, 12.048], [7.822, 3.342, 15.099], [9.988, 6.311, 16.435], [6.659, 6.217, 15.245], [0.042, 7.786, 15.01], [5.642, 5.396, 18.476]]}, "structure_after_r2SCAN": {"cell_angstrom": [10.5, 10.5, 29.0], "elements": "O O O O O O O O O Si O O Si Si O Si Si Si O O O O O O O Si O O O O O Si O O O O O O O O O O Si Si Si O Si O O O Si O O O Si Si O O Si Si Si O Si O Si Si O O Si O Si Si O Hf O O O O O O O Hf Hf O O O Hf Hf O Hf O O O Hf Hf O Hf O O O Hf O O O O O O Hf O O O O Hf O O Hf O Hf Hf O O O O Hf O Hf O O O O O Hf O Hf Hf O Hf Hf O Hf O Hf O O O Ti Ti O O O O O O Ti In Ti O O O In O O O O O Ti Ti", "tags": "10010001001010111010110111011000110111100011001000000010111011111011000022212112122111212112221111111212121121222111112212211211122222122122212211111111111111111111111", "positions_angstrom": [[1.199, 0.138, 10.286], [7.977, 2.748, 7.032], [0.426, 9.484, 7.614], [5.451, 7.237, 13.271], [2.584, 2.646, 5.904], [4.185, 0.449, 6.366], [9.515, 9.741, 5.428], [2.323, 2.409, 10.526], [2.039, 4.202, 7.931], [7.746, 1.691, 8.228], [0.945, 8.176, 11.236], [6.371, 1.012, 7.771], [2.387, 1.027, 9.66], [0.568, 9.525, 5.988], [7.371, 5.618, 12.479], [5.376, 5.313, 9.801], [2.231, 2.732, 12.11], [9.56, 9.828, 8.402], [6.27, 2.55, 12.128], [1.297, 8.131, 5.49], [1.533, 9.286, 13.97], [3.835, 0.358, 9.912], [8.597, 4.931, 5.791], [1.641, 4.204, 12.36], [7.558, 2.113, 9.803], [6.261, 5.883, 13.621], [0.085, 3.268, 6.403], [11.095, 8.98, 16.204], [6.061, 6.64, 10.474], [8.351, 9.051, 7.647], [9.152, 0.88, 8.232], [5.559, 10.349, 7.024], [5.328, 4.533, 13.666], [8.589, 6.18, 10.263], [2.138, 6.81, 7.666], [5.167, 8.938, 11.022], [9.539, 9.301, 9.893], [8.856, 2.58, 12.13], [3.756, 2.708, 12.752], [9.245, 4.48, 8.374], [2.243, 1.184, 8.057], [7.773, 6.522, 7.742], [1.324, 4.824, 13.846], [2.277, 7.453, 10.737], [9.147, 3.828, 6.866], [1.614, 5.299, 5.608], [5.077, 3.563, 12.353], [8.038, 7.598, 5.405], [1.598, 0.23, 5.655], [6.657, 4.666, 9.001], [1.607, 3.85, 6.412], [4.051, 5.562, 8.924], [10.165, 6.702, 6.771], [6.602, 9.758, 5.884], [7.566, 1.893, 11.411], [1.216, 6.734, 6.331], [4.281, 9.54, 13.349], [7.86, 8.144, 11.987], [4.368, 9.338, 9.667], [2.69, 1.112, 6.488], [7.492, 6.748, 11.302], [1.839, 6.015, 10.106], [0.205, 9.569, 10.975], [3.069, 8.356, 9.623], [4.548, 8.282, 12.392], [8.066, 5.465, 8.922], [4.829, 4.398, 11.017], [3.232, 1.028, 14.981], [8.619, 6.443, 6.369], [5.19, 9.317, 8.256], [2.451, 5.576, 8.679], [8.099, 9.102, 6.035], [6.145, 3.784, 21.368], [4.676, 7.285, 22.756], [3.38, 2.038, 23.131], [4.79, 5.474, 19.36], [5.822, 9.034, 23.181], [2.334, 0.196, 17.646], [0.964, 6.396, 13.663], [8.675, 3.786, 21.178], [5.528, 1.88, 15.69], [7.262, 5.534, 21.659], [2.011, 2.037, 21.656], [7.447, 2.087, 19.465], [10.479, 3.895, 17.549], [10.501, 7.8, 18.558], [2.013, 9.036, 21.654], [0.818, 5.906, 17.919], [11.074, 2.034, 23.182], [3.694, 0.193, 19.129], [7.777, 9.1, 19.584], [3.381, 9.039, 23.128], [3.379, 5.54, 23.13], [4.676, 0.284, 22.758], [8.994, 3.802, 19.079], [9.864, 5.613, 19.279], [3.616, 3.706, 18.968], [0.477, 1.221, 15.827], [5.337, 6.983, 17.465], [5.118, 9.307, 16.298], [5.176, 10.492, 14.829], [3.426, 7.286, 21.171], [4.791, 9.074, 19.143], [5.82, 5.534, 23.181], [2.292, 2.063, 19.534], [8.63, 5.537, 23.135], [10.01, 2.049, 19.236], [9.318, 10.159, 15.996], [0.895, 3.787, 21.369], [7.388, 5.552, 19.571], [0.896, 7.287, 21.368], [11.074, 9.036, 23.181], [9.926, 7.286, 22.761], [8.222, 8.822, 17.073], [2.244, 5.309, 19.321], [6.433, 2.272, 17.459], [2.356, 7.394, 17.595], [6.682, 8.002, 16.143], [4.674, 3.784, 22.759], [8.676, 0.286, 21.177], [10.301, 10.428, 18.032], [8.632, 2.038, 23.136], [8.677, 7.285, 21.177], [0.994, 1.929, 17.788], [2.267, 9.035, 19.58], [7.263, 2.036, 21.661], [7.757, 6.442, 17.32], [7.946, 0.928, 17.157], [8.931, 0.764, 14.315], [3.425, 0.286, 21.172], [6.148, 0.286, 21.369], [9.928, 0.285, 22.76], [0.897, 0.286, 21.365], [2.011, 5.538, 21.655], [3.852, 7.343, 18.995], [5.822, 2.035, 23.186], [7.264, 9.036, 21.658], [8.639, 0.417, 19.062], [6.15, 7.285, 21.368], [9.926, 3.785, 22.763], [8.631, 9.038, 23.134], [8.604, 7.334, 18.969], [3.423, 3.786, 21.175], [11.073, 5.536, 23.184], [2.575, 4.602, 14.839], [1.608, 0.524, 14.438], [9.301, 2.557, 13.899], [6.985, 9.503, 14.568], [1.359, 1.675, 13.0], [7.438, 0.347, 11.883], [5.095, 4.006, 17.346], [7.636, 3.921, 17.528], [10.487, 4.022, 14.373], [8.3, 9.654, 12.959], [8.868, 5.011, 15.82], [1.281, 9.052, 17.915], [9.985, 10.054, 12.307], [2.586, 3.169, 17.287], [4.85, 1.823, 18.706], [3.768, 3.115, 15.503], [9.348, 8.595, 14.445], [3.287, 7.342, 11.992], [8.058, 3.378, 14.836], [10.448, 6.354, 16.114], [6.998, 6.216, 15.019], [0.487, 7.869, 14.65], [6.187, 5.427, 18.061]]}, "run_times": ["melt and quench of 2 cells with the learned potential PET-MAD, 64 runs (167 atoms): 2,274 to 6,223 s each on 4 vCPUs (AMD EPYC, Intel Xeon).", "r²SCAN relaxation, 128 runs (167 atoms): 106 to 886 s each on 16 vCPUs (AMD EPYC, Intel Xeon).", "HSE06 single point, 4 runs (167 atoms): 436 to 831 s each on 16 vCPUs (AMD EPYC, Intel Xeon)."]}